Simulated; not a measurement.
{"subject": "Diffusion of one N adatom on bare anatase TiO₂(101)", "series": ["Adatoms on bare anatase TiO₂(101), in which the adatom changes", "N adatoms on bare faces of compounds and semiconductors, in which the substrate changes"], "substrate": "The cell has Ti₄₈O₉₆ and one adatom, in 11.33 × 10.25 Å at 90°, and is 28.3 Å high. The slab was cut from the bulk crystal, with 4 corrugated layers, of which the lowest is held. Its back is bare. Its lattice constants are r²SCAN+rVV10's. The clean slab was relaxed in each semilocal method, also from one random shake, which found nothing lower by over 0.02 eV.", "method": {"r²SCAN+rVV10": "Plane-wave PAW in the DFT code, with a cutoff of 570 eV (the middle of a smooth one), 2 × 2 k-points shifted off Γ, Gaussian smearing of 0.01 eV extrapolated to zero, and a dipole correction. Spin is collinear, with a free moment. Each site and saddle is converged to 0.03 eV/Å on DFT's own forces, and each saddle's DFT curvature along its path is negative or nearly zero, unless a doubt says otherwise. Forces had an SCF tolerance of 1e-6 eV an atom, which is looser than the default. Each energy had the default, and the program's search for lower electronic states.", "rev-vdW-DF2": "Converged in the same way in the same cell, with a cutoff of 510 eV. Its points began at r²SCAN+rVV10's, and it had no search of its own for other sites or paths.", "PBEsol": "Converged in the same way in the same cell, with a cutoff of 510 eV. Its points began at r²SCAN+rVV10's, and it had no search of its own for other sites or paths.", "HSE06+D3(BJ)": "Single points on r²SCAN+rVV10's structures, at 510 eV, with the search for lower electronic states. D3 has its published weights, under which its coefficients can jump along a path, so the barriers are HSE06's without it. Only each route's highest saddle was repeated.", "search": "The learned potential PET-MAD-S v1.6.0, corrected to this case's 96 r²SCAN+rVV10 points, proposed the structures. From 14 unlike places it found 11 sites and traced 22 paths between sites. Exchange with the surface's atoms isn't covered. Every energy here is DFT's, but which sites a saddle joins, and the stability of each point in other directions, rest on that corrected potential. Routes that stop at a minimum beneath the surface weren't sought.", "left_out": "The energies have no zero-point or thermal part, and no spin–orbit coupling. The cell is neutral, and the surface has no defects but those named."}, "known_errors": ["Against 87 measured barriers on flat faces, mostly of metals, r²SCAN+rVV10's median error is 26% (0.08 eV), more often too high than too low, which misses our mark of 20%. Between cases that share an adatom or a substrate and differ by over 0.1 eV, it has the right order in 169 of 186 pairs, with a mean error of 47% of the mean difference. The measurements have errors too, and those of different laboratories sometimes differ severalfold. Only 9 of them aren't on metals (Ge(001), Si(001), TiO2(110), graphene), and there the median error is 31% (0.09 eV), or 26% in PBEsol.", "Against 26 measured adsorption energies of metal atoms, nearly all on metals, r²SCAN+rVV10's median error is 26% (0.53 eV; always guessing the measured median gives 15%), and it binds too strongly in 21. That misses our mark of 10%.", "A harder search from other starts, begun on another potential, was made for 19 random cases of this sort (4 slower ones, on the less symmetric faces above all, had not ended, and may do worse). It changed 1 of 18 barriers by over 0.03 eV (+0.12 eV), and 3 more had a value in only one of the searches. Rearranged structures are only met by chance, and it met one over 0.1 eV below the usual search's lowest in 4 of those cases. In one its lowest site was 0.1 eV (3%) lower.", "Thicker or wider slabs of this sort weren't tried with an adatom."], "meanings": "An adsorption energy is from the clean slab and the free atom, and is negative where the atom binds. A barrier for hopping is the highest saddle on the lowest route that was found from the adatom's lowest site to a copy of it, less that site's energy. A structure counts as rearranged, and not as a site, if an atom of the slab has left its place, or if the adatom lies over 2 Å below where it would touch the slab from above (by covalent radii).", "doubts": ["Some of these results are doubtful; see the notes after them."], "energies_eV": {"barrier for hopping, in any other direction": {"r²SCAN+rVV10": 2.641, "rev-vdW-DF2": 2.56, "PBEsol": 2.712, "HSE06": 2.873}, "adsorption energy": {"r²SCAN+rVV10": -2.062, "rev-vdW-DF2": -2.465, "PBEsol": -2.903, "HSE06+D3(BJ)": -2.092}}, "not_found": ["r²SCAN+rVV10 has no barrier for hopping in the easiest direction, as it didn't converge on a saddle at the top of the path."], "agreement_between_methods": ["The adsorption energy spans 0.841 eV among these 4 methods, or 35% of their mean size.", "They agree on the sign of each energy that more than one of them gives."], "rates_per_second": {"about": "At 25, 100, 250 and 400 °C, for crossing one copy of that saddle from the site that its barrier counts from, by transition-state theory with no tunnelling or recrossing. Every method takes r²SCAN+rVV10's prefactors, which treat the adatom alone, on a held slab, as a quantum harmonic oscillator. The prefactors haven't been checked against measurements, and an error of 0.1 eV in a barrier changes a rate 49-fold at 25 °C and 5.6-fold at 400 °C.", "hopping, in any other direction": {"prefactor": "8.2e13, 6.3e13, 4.8e13, 4.3e13 (from vibrations of 7.9, 13.8 and 32.6 THz at the site, and 5.2 and 19.3 THz across the saddle)", "r²SCAN+rVV10": "1.9e-31, 1.3e-22, 1.8e-12, 7.3e-7", "rev-vdW-DF2": "4.4e-30, 1.7e-21, 1.1e-11, 2.9e-6", "PBEsol": "1.2e-32, 1.5e-23, 3.6e-13, 2.1e-7", "HSE06": "2.2e-35, 9.9e-26, 1.0e-14, 1.3e-8", "fastest_over_slowest": "2.0e5, 1.7e4, 1.0e3, 2.2e2"}}, "routes_in_r²SCAN+rVV10": {"barrier for hopping, in any other direction": "The route runs across [010]. On the corrected potential the route has 5 moves, of 1.0, 2.2, 1.7, 1.0 and 0.3 Å, and advances by (-1.9, 5.1) Å."}, "sites_and_saddles_in_r²SCAN+rVV10": {"lowest site": {"nearest_neighbours_A": "1 O at 1.26, 1 Ti at 1.94, 1 Ti at 2.13", "height_over_the_clean_slab's_outermost_atom_A": 0.25, "most_displaced_atom_of_the_slab": "O, by 1.31 Å, with its neighbours 1 N at 1.26, 1 Ti at 1.98 Å", "adatom's_Bader_charge_e": -0.36, "adatom's_Hirshfeld_moment_muB": 0.47, "cell's_moment_muB": 1.0, "highest_filled_and_lowest_empty_level_at_the_sampled_k_points_from_the_vacuum_eV": {"r²SCAN+rVV10": [-6.53, -5.11], "HSE06+D3(BJ)": [-7.22, -4.66]}, "atoms_around_the_adatom_A": "N 0.00 0.00 0.00; O 0.00 -1.02 0.75; Ti 0.00 0.96 -1.68; Ti 0.00 -1.86 -1.05; O 0.00 -0.78 -2.57; O 1.89 1.37 -1.61; O -1.89 1.37 -1.61; O 0.00 2.91 -0.99; O 1.90 -2.27 -0.92; O -1.90 -2.27 -0.92; O 3.78 -0.18 -0.24; O -3.78 -0.18 -0.24; O 0.00 1.46 -3.68; Ti 1.87 3.36 -1.15; Ti -1.87 3.36 -1.15; O 0.00 -3.70 -1.69"}, "saddle of the hop in another direction": {"energy_over_the_lowest_site_eV": 2.641, "nearest_neighbours_A": "1 O at 1.86, 1 O at 1.87, 1 Ti at 1.91", "height_over_the_clean_slab's_outermost_atom_A": 0.44, "most_displaced_atom_of_the_slab": "O, by 0.28 Å", "adatom's_Bader_charge_e": -0.19, "adatom's_Hirshfeld_moment_muB": 0.81, "cell's_moment_muB": 1.0, "highest_filled_and_lowest_empty_level_at_the_sampled_k_points_from_the_vacuum_eV": {"r²SCAN+rVV10": [-7.34, -5.41], "HSE06+D3(BJ)": [-8.08, -5.0]}, "adatom's_rough_share_of_the_motion_along_the_path": 0.77, "atoms_around_the_adatom_A": "N 0.00 0.00 0.00; O 0.00 1.52 -1.07; O 0.00 -1.85 -0.25; Ti 0.00 -0.54 -1.84; O 1.88 -0.09 -1.82; O -1.88 -0.09 -1.82; Ti 1.93 1.89 -1.31; Ti -1.93 1.89 -1.31; Ti 0.00 -3.30 -1.29; O 0.00 -2.30 -2.78; O 0.00 -0.03 -3.89; O 1.95 3.48 -0.44; O -1.96 3.48 -0.44; O 3.77 -1.67 -0.44; O -3.78 -1.67 -0.44; O 3.79 1.36 -1.10; O -3.79 1.36 -1.10"}, "other site 1": {"energy_over_the_lowest_site_eV": 0.113, "nearest_neighbours_A": "1 O at 1.24, 1 Ti at 1.91, 1 Ti at 2.08", "height_over_the_clean_slab's_outermost_atom_A": 0.26, "most_displaced_atom_of_the_slab": "O, by 1.22 Å, with its neighbours 1 N at 1.24, 1 Ti at 2.11 Å", "adatom's_Bader_charge_e": -0.36, "adatom's_Hirshfeld_moment_muB": 0.41, "cell's_moment_muB": 1.0, "highest_filled_and_lowest_empty_level_at_the_sampled_k_points_from_the_vacuum_eV": {"r²SCAN+rVV10": [-6.65, -5.16]}, "atoms_around_the_adatom_A": "N 0.00 0.00 0.00; O 0.00 1.14 0.49; Ti 0.00 -1.54 -1.14; Ti 0.00 1.30 -1.62; O 0.00 -0.46 -2.59; O 1.90 -1.97 -0.92; O -1.90 -1.97 -0.92; O 1.88 1.68 -1.57; O -1.88 1.68 -1.57; O 0.00 3.31 -1.11; O 3.79 0.13 -0.24; O -3.79 0.13 -0.24; O 0.00 -3.40 -1.72; O 0.00 1.78 -3.67"}}, "clean_surface": {"band_edges_on_a_Γ_centred_2x2_mesh_from_the_vacuum_eV": {"r²SCAN+rVV10": [-7.74, -4.99], "HSE06+D3(BJ)": [-8.47, -4.58]}, "the_same_at_the_k_points_of_the_adatom's_runs,_which_can_miss_the_edges": {"r²SCAN+rVV10": [-7.77, -4.86], "HSE06+D3(BJ)": [-8.5, -4.44]}}, "free_atom": {"moment_muB": {"r²SCAN+rVV10": 3.0, "rev-vdW-DF2": 3.0, "PBEsol": 3.0, "HSE06+D3(BJ)": 3.0}}, "notes_on_the_results": {"doubts": ["In r²SCAN+rVV10, rev-vdW-DF2 and HSE06 a saddle lies above the free atom, so the atom may leave the surface before it makes that hop."]}, "run_times": ["r²SCAN+rVV10 relaxation of a clean slab (144 atoms): 575 s on 16 vCPUs (Intel Xeon).", "search for sites and paths on the learned potential PET-MAD-S v1.6.0 (145 atoms): 1,487 s on 16 vCPUs (AMD EPYC).", "r²SCAN+rVV10 single points that steer the search in the DFT code, 14 runs (145 atoms): 504 to 1,464 s each on 16 vCPUs (AMD EPYC, AMD EPYC 9755, Intel Xeon, Intel Xeon 6975P-C, Intel Xeon Platinum 8488C).", "search for sites and paths on the learned potential PET-MAD-S v1.6.0, corrected to the DFT points so far, 6 runs (145 atoms): 4,859 to 10,877 s each on 16 vCPUs (AMD EPYC, Intel Xeon).", "r²SCAN+rVV10 points that settle a minimum, and its search for lower states, in the DFT code, 2 runs (145 atoms): 601 to 1,268 s each on 16 vCPUs (AMD EPYC, Intel Xeon).", "r²SCAN+rVV10 points that settle a saddle, and its search for lower states, in the DFT code, 2 runs (145 atoms): 2,065 to 3,842 s each on 16 vCPUs (AMD EPYC).", "r²SCAN+rVV10 points that settle a saddle, and its search for lower states, in the DFT code, 5 runs (145 atoms): 92 to 260 s each on one H100.", "r²SCAN+rVV10 single points that steer the search in the DFT code (145 atoms): 14 s on one H100.", "r²SCAN+rVV10 single point of a clean slab, with the search for lower states, in the DFT code (144 atoms): 631 s on 16 vCPUs (Intel Xeon).", "r²SCAN+rVV10 states of a free atom in the DFT code (1 atoms): 46 s on 8 vCPUs (AMD EPYC).", "r²SCAN+rVV10 single point of a clean slab, for its band edges, in the DFT code (144 atoms): 10 s on one H200.", "r²SCAN+rVV10 single points for the adatom's vibrations in the DFT code, 2 runs (145 atoms): 34 to 36 s each on one H100.", "rev-vdW-DF2 relaxation of a clean slab, 2 runs (144 atoms): 95 to 493 s each on 16 vCPUs (AMD EPYC 9755, Intel Xeon).", "rev-vdW-DF2 single point of a clean slab, with the search for lower states, in the DFT code (144 atoms): 409 s on 16 vCPUs (Intel Xeon).", "rev-vdW-DF2 states of a free atom in the DFT code (1 atoms): 34 s on 8 vCPUs (AMD EPYC).", "rev-vdW-DF2 points that settle a minimum, and its search for lower states, in the DFT code (145 atoms): 65 s on one H100.", "rev-vdW-DF2 points that settle a saddle, and its search for lower states, in the DFT code, 2 runs (145 atoms): 66 to 146 s each on one H100.", "PBEsol relaxation of a clean slab, 2 runs (144 atoms): 51 to 389 s each on 16 vCPUs (AMD EPYC 9755).", "PBEsol single point of a clean slab, with the search for lower states, in the DFT code (144 atoms): 182 s on 16 vCPUs (Intel Xeon 6975P-C).", "PBEsol states of a free atom in the DFT code (1 atoms): 15 s on 8 vCPUs (AMD EPYC).", "PBEsol points that settle a minimum, and its search for lower states, in the DFT code (145 atoms): 46 s on one H100.", "PBEsol points that settle a saddle, and its search for lower states, in the DFT code, 2 runs (145 atoms): 62 to 209 s each on one H100.", "HSE06+D3(BJ) single point of a clean slab, with the search for lower states, in the DFT code (144 atoms): 79 s on one H100.", "HSE06+D3(BJ) states of a free atom in the DFT code (1 atoms): 25 s on 8 vCPUs (AMD EPYC).", "HSE06+D3(BJ) single point of a clean slab, for its band edges, in the DFT code (144 atoms): 15 s on one H100.", "HSE06+D3(BJ) single points, with the search for lower states, in the DFT code (145 atoms): 135 s on one H100."]}